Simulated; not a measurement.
{"formula": "Mg3(BO3)2", "space_group": "Pnnm", "property": "relaxed structure and ground state", "method": {"name": "r²SCAN0", "program": "dft", "in_general": "The crystal is relaxed with density functional theory in a plane-wave PAW code, using r²SCAN0, a hybrid of r²SCAN with a quarter of exact exchange, with spin. DFT starts from a learned potential's guess (PET-MAD or PET-OMat) where that lies near the starting structure, and from the starting structure too where the guess goes far. A few collinear magnetic orders are tried wherever a moment survives, and the relaxation keeps the starting symmetry unless such an order lowers it. All this is at 0 K, for perfectly ordered crystals, without zero-point energy, spin–orbit coupling, a Hubbard U or long-range dispersion forces. Here r²SCAN relaxes each crystal first and searches its magnetic orders. r²SCAN0 then relaxes it again on a coarser k-mesh, and its energy is corrected to the usual mesh by the change that r²SCAN shows between the two. In HSE06, where we tested it, that leaves an error of about 2 meV per atom in an insulator, and up to 20 in a metal. Where both functionals give a crystal no moments and a gap of over 0.15 eV, and r²SCAN shows that the coarser mesh displaces its structure, that is corrected in the same way."}, "structure": {"cell": {"a": 4.472, "b": 5.355, "c": 8.361}, "sites": [["Mg", "2a", 0, 0, 0], ["Mg", "4f", 0, 0.5, 0.1866], ["B", "4g", 0.4534, 0.256, 0], ["O", "4g", 0.2512, 0.6787, 0], ["O", "8h", 0.2021, 0.7043, 0.361]], "relaxed_in": "r²SCAN0", "starting_structure": "a measured one from the Crystallography Open Database", "before_relaxation": {"space_group": "Pnnm", "cell": {"a": 4.497, "b": 5.398, "c": 8.416}, "sites": [["Mg", "2a", 0, 0, 0], ["Mg", "4f", 0, 0.5, 0.1872], ["B", "4g", 0.4547, 0.2546, 0], ["O", "4g", 0.2502, 0.6778, 0], ["O", "8h", 0.2029, 0.7045, 0.3613]]}}, "values": {"volume_Å3_per_atom": 9.1, "density_g_per_cm3": 3.16, "formation_energy_eV_per_atom": -2.933, "band_gap_eV": 8.67, "least_direct_gap_eV": 9.04, "magnetic_order": "none"}, "measured": ["Measured at an unlisted temperature: a = 4.497 Å, b = 5.398 Å and c = 8.416 Å (Zeitschrift für Kristallographie 166, 129, 1984; COD 9011448). The relaxed volume is 2.0% smaller. In the measured cell, the relaxed fractional coordinates put every atom within 0.01 Å of its measured place."], "notes_on_the_results": {"notes": ["Relaxed Mg₃(BO₃)₂: space group Pnnm, 22 atoms in the primitive cell, 9.10 Å³ per atom, 3.16 g/cm³", "Neighbours: Mg1 has 6 O (2 at 2.06 and 4 at 2.08 Å) [MgO₆ octahedron, angles 68 to 112°]. Mg2 has 6 O (2 at 2.03, 2 at 2.11 and 2 at 2.15 Å) [MgO₆ octahedron, angles 82 to 105°]. B has 3 O (1 at 1.37 and 2 at 1.38 Å). O1 has 1 B at 1.37 Å and 3 Mg (1 at 2.06 and 2 at 2.15 Å). O2 has 1 B at 1.38 Å and 3 Mg (1 at 2.03, 1 at 2.08 and 1 at 2.11 Å). The shortest Mg–Mg distance is 3.10 Å.", "Formation energy: −2.933 eV per atom, from hcp Mg (space group P6_3/mmc), α-rhombohedral B (space group R-3m) and O₂ molecules.", "Magnetism: no moments.", "r²SCAN had relaxed the crystal to 9.27 Å³ per atom.", "Band gap (r²SCAN0): 8.67 eV, indirect, from a point near k = (0.43, 0, 0) to Γ. The least direct gap is 9.04 eV, at Γ. On this structure r²SCAN's gap is 6.35 eV, and its least direct gap is 6.68 eV. Here k is in the reciprocal axes of the conventional cell."]}, "run_times": {"this_calculation": ["The learned potential PET-MAD, first guess at the structure, which DFT may not use (22 atoms): 10 s on 4 vCPUs (Intel Xeon).", "r²SCAN single point, 4 runs (22 atoms): from 5 s (18 k-points) to 15 s (180 k-points) on 4 vCPUs, summing to 38 s.", "r²SCAN relaxation (22 atoms, 48 k-points, 6 steps): 8 s on 4 vCPUs (AMD EPYC 9R45).", "r²SCAN0 relaxation (22 atoms, 18 k-points, 6 steps): 37 s on 16 vCPUs (Intel Xeon).", "r²SCAN single point with band energies (22 atoms, 48 k-points, bands at 86 k-points): 8 s on 16 vCPUs (Intel Xeon).", "r²SCAN single point with band energies (22 atoms, 48 k-points, bands at 16 k-points): 8 s on 4 vCPUs (AMD EPYC).", "r²SCAN0 single point with band energies (22 atoms, 32 k-points, bands at 1 k-point): 16 s on 16 vCPUs (AMD EPYC).", "Together these used 21 vCPU-minutes."]}}